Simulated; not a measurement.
{"formula": "Ca2Zn5Ge3", "space_group": "Ibam", "property": "electric field gradients and quadrupole couplings", "method": {"name": "r²SCAN", "program": "dft", "known_error": "In our tests on 74 crystals, 83 quadrupole couplings of various elements lay typically 10% from the measured ones, and within 25% four times in five, though small ones can be far off."}, "notes": ["The gradients are for atoms at rest. Vzz is the tensor's principal value of largest size. A coupling is the size of eQVzz/h, for the isotope's tabulated quadrupole moment Q (Stone, IAEA, INDC(NDS)-0833, 2021). A site's number counts its element's sites in the structure's order."], "caution": "Some of these results are doubtful; see the notes after them.", "values": {"sites": {"Ca": {"Vzz_1e21_V_per_m2": 1.01, "asymmetry": 0.2, "isotope": "43Ca", "quadrupole_coupling_size_MHz": 1.0, "highest_NQR_line_MHz": 0.214}, "Zn1": {"Vzz_1e21_V_per_m2": -2.03, "asymmetry": 0.23, "Vzz_axis": "along a", "isotope": "67Zn", "quadrupole_coupling_size_MHz": 5.98, "highest_NQR_line_MHz": 1.78}, "Zn2": {"Vzz_1e21_V_per_m2": -2.83, "asymmetry": 0.54, "Vzz_axis": "along a", "isotope": "67Zn", "quadrupole_coupling_size_MHz": 8.36, "highest_NQR_line_MHz": 2.39}, "Zn3": {"Vzz_1e21_V_per_m2": -3.17, "asymmetry": 0.63, "Vzz_axis": "at 20° to its shortest bond (to Ge)", "isotope": "67Zn", "quadrupole_coupling_size_MHz": 9.36, "highest_NQR_line_MHz": 2.64}, "Ge1": {"Vzz_1e21_V_per_m2": -11.3, "asymmetry": 0.25, "isotope": "73Ge", "quadrupole_coupling_size_MHz": 53.4, "highest_NQR_line_MHz": 8.85}, "Ge2": {"Vzz_1e21_V_per_m2": -0.9, "asymmetry": 0.32, "isotope": "73Ge", "quadrupole_coupling_size_MHz": 4.28, "highest_NQR_line_MHz": 0.708}}}, "structure": {"cell": {"a": 10.812, "b": 11.781, "c": 5.851}, "sites": [["Ca", "8j", 0.2456, 0.3755, 0], ["Zn", "4a", 0, 0, 0.25], ["Zn", "8g", 0, 0.2418, 0.25], ["Zn", "8j", 0.1313, 0.6293, 0], ["Ge", "4b", 0.5, 0, 0.25], ["Ge", "8j", 0.1429, 0.1233, 0]], "relaxed_in": "r²SCAN", "starting_structure": "a calculated one from the Alexandria database"}, "ground_state": {"method": "r²SCAN", "program": "dft", "energy_above_hull_meV_per_atom": 9, "magnetic_order": "none"}, "notes_on_the_results": {"notes": ["At Ca, Ge1 and Ge2, a coarser mesh of k-points may change the gradient by up to a quarter, or by 0.04 × 10²¹ V/m² where it is small."]}, "run_times": {"this_property": ["r²SCAN single point with electric field gradients, 2 runs (20 atoms): 24 s (288 k-points) and 45 s (540 k-points) on 16 vCPUs (Intel Xeon)."]}}